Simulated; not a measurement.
{"formula": "NiAlSn", "space_group": "F-43m", "property": "relaxed structure and formation energy", "method": {"name": "r²SCAN", "program": "dft", "known_error": "On alloys and other crystals with few anions or none in our tests, it missed measured formation enthalpies by 0.05 eV per atom and volumes by 1.5% on average. Its competing phases and elements may have used any of our builds. Put on one zero, their energies agreed within 0.13 meV per atom in nine of ten, but about one magnetic run in fifty ended in another state."}, "notes": ["A learned potential took the relaxation's first steps, and DFT finished it. No distortion of lower symmetry was looked for, except any that an order of spins or orbitals brings, so the crystal may be unstable against one.", "The values with spin–orbit coupling rest on a further run, with no atom moved. All the others leave it out.", "The hull is built from a list of measured and predicted phases of these elements, in the same method. Most of those were relaxed by a learned potential and then loosely by DFT, which in a few left the potential's cell as it was.", "In our tests the cohesive energies of 22 transition metals missed by 0.4 eV per atom on average, and a compound carries its elements' errors in proportion.", "The states at the Fermi level are averaged over about 0.1 eV.", "The formation energy is relative to ferromagnetic fcc Ni, fcc Al and grey Sn.", "Our list of phases has no other structure of this formula, so none was compared.", "r²SCAN puts grey tin, the reference for Sn, about 0.1 eV per atom too far below white tin, the metal (against the real difference in Mehl et al., arXiv:2010.07168). So a metal's formation energy can be about 0.1 eV too high for each Sn atom, as our fit to measured intermetallics also finds, with a wide scatter. That changes its energy above the hull only where elemental Sn is a competing phase."], "structure": {"cell": {"a": 5.893}, "sites": [["Ni", "4a", 0, 0, 0], ["Al", "4c", 0.25, 0.25, 0.25], ["Sn", "4d", 0.75, 0.75, 0.75]], "relaxed_in": "r²SCAN", "before_relaxation": {"source": "a calculated one from the Open Quantum Materials Database", "space_group": "F-43m", "cell": {"a": 5.941}, "sites": [["Ni", "4a", 0, 0, 0], ["Al", "4c", 0.25, 0.25, 0.25], ["Sn", "4d", 0.75, 0.75, 0.75]]}}, "values": {"formation_energy_eV_per_atom": -0.348, "energy_above_hull_meV_per_atom": 103, "cohesive_energy_eV_per_atom": 4.18, "band_gap_eV": 0.0, "states_at_fermi_level_per_eV_per_atom": 0.32, "unenhanced_sommerfeld_coefficient_mJ_per_K2_per_mol_of_atoms": 0.76, "density_g_per_cm3": 6.63, "volume_Å3_per_atom": 17.06, "magnetic_order": "none", "formation_energy_with_spin_orbit_eV_per_atom": -0.347, "band_gap_with_spin_orbit_eV": 0.0, "states_at_fermi_level_with_spin_orbit_per_eV_per_atom": 0.33, "dimensions_of_bonding": 3, "is_polar": false, "nearest_neighbours_Å": {"Ni–Al": 2.55, "Ni–Sn": 2.55}, "neighbours": {"Ni": "4 Al at 2.55 Å and 4 Sn at 2.55 Å", "Al": "4 Ni at 2.55 Å and 6 Sn at 2.95 Å", "Sn": "4 Ni at 2.55 Å and 6 Al at 2.95 Å"}, "lowest_mixture_of_other_formulas": [{"formula": "NiAl", "space_group": "Pm-3m", "share_of_atoms": 0.667, "formation_energy_eV_per_atom": -0.676, "structure_is_from": "the Materials Project"}, {"formula": "Sn", "share_of_atoms": 0.333}], "energy_above_that_mixture_meV_per_atom": 103}, "notes_on_the_results": {"notes": ["No lower state came from starting with parallel spins."]}, "run_times": {"relaxation_and_ground_state": ["The learned potential PET-OMat, first guess at the structure, which DFT may not use (3 atoms): 8 s on 4 vCPUs (AMD EPYC).", "r²SCAN single point, 4 runs (3 atoms): from 5 s (9×9×9 k-mesh, light settings) to 7 s (9×9×9 k-mesh, spin-polarised, light settings) on 4 vCPUs (Intel Xeon), summing to 25 s.", "r²SCAN relaxation, 2 runs (3 atoms, 4 steps): 8 s (9×9×9 k-mesh) and 17 s (16×16×16 k-mesh) on 4 vCPUs (Intel Xeon).", "r²SCAN single point with band energies (3 atoms, 1,024 k-points, bands at 145 k-points): 7 s on 4 vCPUs (Intel Xeon).", "r²SCAN single point with density of states (3 atoms, 14×14×14 k-mesh): 9 s on 4 vCPUs (Intel Xeon).", "r²SCAN+SOC single point with density of states (3 atoms, 14×14×14 k-mesh): 22 s on 16 vCPUs (Intel Xeon).", "Together these used 11 vCPU-minutes."]}}